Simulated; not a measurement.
{"formula": "C18H20N2Se2", "space_group": "P-1", "property": "orbital make-up of the electronic states", "method": {"name": "r²SCAN+rVV10, with Löwdin's projections of the states", "program": "our DFT code", "known_error": "In our tests on 61 crystals, our DFT code and VASP agreed within 0.05 eV on a centre and 1 point on a share nine times in ten, but another choice of orbitals often changes a share by 10 to 60% of itself, and typically moves a centre by 0.1 eV, or by 0.3 for an early metal's d and 0.7 for a metal's p."}, "notes": ["Our DFT code projects the states on free atoms' orbitals, made orthogonal by Löwdin's method, and our own script averages over energy, so counts and shares are approximate.", "A shell's centre is the mean energy of the middle 80% of its filled states, over all its element's atoms, and its marks are the means around their 10% and 90% points. Its count includes its share of the bonds, so a formally empty shell has one too.", "What a shell has below the lowest energy that is counted, as in the 2s bands of N, O and F, is left out, so its count can be short.", "Energies are from the valence-band top, and states are counted down to −12 eV. A shell may have gaps between its marks, so its centre is a mean and needn't be a level. Weight in a distant band can pull a mark far out, and the centre too.", "The shares of the highest filled and the lowest empty state are means over any states that are degenerate with them. Those within 0.3 eV can differ, since a flatter band nearby can outweigh that state.", "The rest of the states lies in shells that aren't named, such as most elements' outer s, or in no orbital, as between the atoms.", "These states are calculated without spin–orbit coupling, which would split Se 4p.", "The remaining notes are on the crystal's structure and ground state.", "In a crystal of molecules, the gap in r²SCAN+rVV10 was typically 35 to 45% narrower than by G₀W₀ in our tests."], "structure": {"cell": {"a": 4.8, "b": 7.13, "c": 12.15, "alpha": 77.32, "beta": 89.15, "gamma": 82.04}, "sites": [["C", "2i", 0.0009, 0.3157, 0.1923], ["C", "2i", 0.1054, 0.8237, 0.7223], ["C", "2i", 0.1198, 0.4895, 0.8243], ["C", "2i", 0.1621, 0.1925, 0.565], ["C", "2i", 0.228, 0.268, 0.1186], ["C", "2i", 0.3298, 0.7631, 0.6582], ["C", "2i", 0.3448, 0.431, 0.7614], ["C", "2i", 0.4491, 0.5696, 0.678], ["C", "2i", 0.4505, 0.9376, 0.9621], ["H", "2i", 0.0305, 0.3829, 0.8879], ["H", "2i", 0.0759, 0.3457, 0.5419], ["H", "2i", 0.1344, 0.1252, 0.4943], ["H", "2i", 0.2584, 0.0154, 0.9165], ["H", "2i", 0.3014, 0.3925, 0.0606], ["H", "2i", 0.3834, 0.1784, 0.5887], ["H", "2i", 0.4165, 0.867, 0.593], ["H", "2i", 0.3738, 0.4723, 0.3722], ["H", "2i", 0.436, 0.2797, 0.7762], ["H", "2i", 0.3979, 0.8009, 0.0148], ["N", "2i", 0.3348, 0.0942, 0.1188], ["Se", "2i", 0.0588, 0.9112, 0.3047]], "relaxed_in": "r²SCAN+rVV10", "starting_structure": "a measured one from the Crystallography Open Database"}, "values": {"filled_shells": {"C 2p": {"electrons_per_atom": 2.8, "centre_eV": -5.39, "lower_mark_eV": -9.4, "upper_mark_eV": -2.0}, "H 1s": {"electrons_per_atom": 0.7, "centre_eV": -6.04, "lower_mark_eV": -9.9, "upper_mark_eV": -3.0}, "N 2p": {"electrons_per_atom": 3.4, "centre_eV": -3.78, "lower_mark_eV": -8.1, "upper_mark_eV": -1.2}, "Se 4p": {"electrons_per_atom": 3.8, "centre_eV": -2.6, "lower_mark_eV": -5.9, "upper_mark_eV": -0.3}}, "shares_within_0.3_eV_of_the_valence_band_top_percent": {"Se 4p": 61, "C 2p": 32, "N 2p": 3, "H 1s": 2, "the rest": 1}, "shares_within_0.3_eV_of_the_conduction_band_bottom_percent": {"C 2p": 68, "N 2p": 22, "Se 4p": 4, "H 1s": 2, "the rest": 4}, "shares_of_the_highest_filled_state_percent": {"Se 4p": 63, "C 2p": 31, "N 2p": 4, "H 1s": 1, "the rest": 1}, "shares_of_the_lowest_empty_state_percent": {"C 2p": 70, "N 2p": 20, "Se 4p": 4, "H 1s": 2, "the rest": 5}}, "ground_state": {"method": "r²SCAN+rVV10", "program": "our DFT code", "energy_above_hull_meV_per_atom": 190, "magnetic_order": "none"}, "notes_on_the_results": {"notes": ["The remaining notes are on the crystal's structure and ground state.", "Its volume ends 7% smaller than in the measured structure from which it began. The calculation leaves out thermal and zero-point expansion."]}, "run_times": {"this_property": ["Our DFT code, r²SCAN+rVV10 single point with density of states (42 atoms, 72 k-points, 480-point k-mesh for the density of states): 76 s on 16 vCPUs (AMD EPYC)."]}}